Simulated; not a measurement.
{"formula": "CsCu5S3", "space_group": "Pmma", "property": "refractive index and optical absorption", "method": {"name": "r²SCAN by independent particles, moved to HSE06's gap, without excitons, local fields, phonons or spin–orbit coupling", "program": "dft", "known_error": "In our tests on 54 crystals with direct gaps over 1.2 eV, it missed the refractive index measured below the gap by 3% on average, while Abbe numbers were about a quarter too high, and absorption near the edge was often only half the measured."}, "notes": ["The onsets share the error of HSE06's gap. In our tests on 80 compounds of Cu or Ag, HSE06 missed the measured gap by 0.35 eV on average, and was usually too narrow.", "The remaining notes are on the crystal's structure and ground state.", "r²SCAN puts Cu's and Ag's filled d levels too high, so such a compound's gap is typically 0.6 to 1.1 eV too narrow, and can close."], "caution": "Some of these results are doubtful; see the notes after them.", "structure": {"cell": {"a": 9.584, "b": 3.884, "c": 9.055}, "sites": [["Cs", "2e", 0.25, 0, 0.0566], ["Cu", "2f", 0.25, 0.5, 0.7124], ["Cu", "4i", 0.0807, 0, 0.6344], ["Cu", "4j", 0.1126, 0.5, 0.4241], ["S", "2e", 0.25, 0, 0.4535], ["S", "4j", 0.0294, 0.5, 0.7752]], "relaxed_in": "r²SCAN", "starting_structure": "a measured one from the Crystallography Open Database"}, "values": {"refractive_index_at_long_wavelengths": 2.75, "electronic_permittivity": 7.59, "refractive_index_at_589_nm": 3.26, "refractive_index_at_589_nm_by_polarisation": {"along a": 3.46, "along b": 3.56, "along c": 2.69}, "birefringence_at_long_wavelengths": 0.319, "birefringence_at_589_nm": 0.871, "abbe_number": null, "onset_of_direct_absorption_at_1_per_μm_eV": 1.75, "onset_above_band_gap_eV": 0.51, "onset_of_direct_absorption_at_10_per_μm_eV": 2.08, "direct_absorption_at_589_nm_per_μm": 10, "efficiency_of_an_ideal_solar_cell_0.5_μm_thick_by_direct_absorption_percent": 21.1}, "ground_state": {"method": "r²SCAN", "program": "dft", "energy_above_hull_meV_per_atom": 11, "magnetic_order": "none"}, "notes_on_the_results": {"notes": ["Every transition is moved up by 0.68 eV, which makes the least direct gap 1.26 eV, as in HSE06. That is also its band gap, to within 0.02 eV.", "The transition across r²SCAN's least direct gap, at Γ, is weak: its Kane energy 2|p|²/m is 0.09 eV, as a mean over polarisations (0.00 along a, 0.28 along b and 0.00 along c). The first transition at that point whose mean Kane energy is 1 eV or more lies 0.60 eV higher.", "Direct absorption that is under 1 per μm, but can still matter in a thick piece, begins at the least direct gap of 1.26 eV.", "The polarisations' onsets lie close together: their spread, from where one reaches 1 per μm to where all do, is 0.06 eV.", "Up to 8 eV, the mean ε₂, smoothed, has peaks of 5.4 at 2.7 eV, 8.0 at 4.3 eV and 6.5 at 5.5 eV.", "Light of 589 nm lies above the direct gap, so the index there is the real part of a complex one, which we haven't tested and which can change fast with the wavelength. The mean index doesn't rise from 656 nm to 486, where it is 3.34 and 3.10, so it has no Abbe number.", "Sunlight (AM1.5G) offers 37.9 mA/cm² above the band gap of 1.24 eV, of which a film 500 nm thick on a mirror, with no reflection at its front, absorbs 24.5. With only the radiative loss of a perfect absorber with that gap, a film's efficiency would be 21.1%. That is as uncertain as the absorption near the edge.", "The shift exceeds the gap that it corrects, so the strength of the absorption near the edge is uncertain.", "The remaining notes are on the crystal's structure and ground state.", "An estimate puts this formula's other structure higher. It rests on a stored DFT result in the DFT code's r²SCAN+rVV10, shifted by a fit to the scale of the DFT code's r²SCAN. Only the shift depends on a structure that a learned potential relaxed."]}, "run_times": {"this_property": ["HSE06 single point with band energies (18 atoms, 63 k-points, bands at 6 k-points): 67 s on 16 vCPUs (AMD EPYC).", "r²SCAN single point with independent-particle optics, 2 runs (18 atoms, 108 k-points): 50 s (1 k-point for the optics, 25 empty bands) and 21 min (67 empty bands) on 4 vCPUs (AMD EPYC).", "Together these used 1.8 vCPU-hours."]}}